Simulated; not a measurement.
{"formula": "Ga2S3", "space_group": "P6_1", "property": "electronic permittivity and Born charges", "method": {"name": "HSE06 perturbation theory, with the ions held, on the structure from r²SCAN", "program": "dft", "known_error": "In our tests of HSE06 on 19 crystals without moments, the electronic permittivity was typically 2% from the measured one, and at worst 35% too low."}, "notes": ["Those differ slightly, which adds to the error of any difference between the runs, and can by itself fail a check.", "The indices and the reflectance, at normal incidence, hold well below the gap and above the vibrations, and the polarisability is by Clausius and Mossotti's relation. A single permittivity is a mean over directions, and the single index and the reflectance follow from the mean electronic permittivity. The principal indices are listed lowest first, and the birefringence is their spread.", "Tensors have x along a and y in the plane of a and b, and a Born tensor is that of the atom at its site's listed position, with a row for each direction of the field. An element's sites are numbered in the structure's order.", "The structure's stability wasn't tested in HSE06.", "The remaining notes are on the crystal's structure and ground state.", "The gap in r²SCAN is typically 20 to 30% too narrow, by our tests."], "caution": "Some of these results are doubtful; see the notes after them.", "values": {"electronic_permittivity": 5.23, "refractive_index": 2.29, "principal_refractive_indices": [2.276, 2.276, 2.309], "birefringence": 0.033, "reflectance_below_the_gap": 0.153, "electronic_polarisability_Å3_per_formula_unit": 15.3, "electronic_permittivity_tensor": [[5.18, 0, 0], [0, 5.18, 0], [0, 0, 5.33]], "born_charges_e": [{"site": "Ga1", "mean": 2.68, "tensor": [[2.68, -0.47, -0.19], [0.57, 2.57, 0.31], [-0.44, 0.01, 2.79]]}, {"site": "Ga2", "mean": 2.67, "tensor": [[2.58, 0.53, -0.22], [-0.47, 2.68, -0.24], [0.14, -0.39, 2.76]]}, {"site": "S1", "mean": -1.87, "tensor": [[-2.08, -0.51, 0.11], [-0.55, -1.29, -0.46], [0.19, -0.43, -2.23]]}, {"site": "S2", "mean": -1.88, "tensor": [[-2.16, 0.52, 0.31], [0.61, -1.36, 0.29], [0.2, 0.37, -2.13]]}, {"site": "S3", "mean": -1.6, "tensor": [[-1.16, 0.06, 0.14], [-0.01, -2.47, 0.03], [0.08, 0.1, -1.18]]}]}, "measured": ["Measured on Ga2S3 (γ, F-43m): electronic permittivity 5.8 (298 K, infrared reflectivity).", "Measured on Ga2S3 (β, monoclinic, Cc): size of the birefringence 0.0239 (single crystal)."], "structure": {"cell": {"a": 6.477, "c": 18.14}, "sites": [["Ga", "6a", 0.0055, 0.3316, 0], ["Ga", "6a", 0.0183, 0.364, 0.6636], ["S", "6a", 0.0014, 0.3457, 0.872], ["S", "6a", 0.0149, 0.3337, 0.5363], ["S", "6a", 0.0138, 0.6744, 0.7113]], "relaxed_in": "r²SCAN", "starting_structure": "a calculated one from the Materials Cloud three-dimensional crystals database, as copied in the data set Massive Atomic Diversity"}, "ground_state": {"method": "r²SCAN", "program": "dft", "energy_above_hull_meV_per_atom": 0, "magnetic_order": "none"}, "notes_on_the_results": {"notes": ["The field's k-mesh was a little too coarse. So HSE06's response is corrected by two thirds of the change that r²SCAN shows from that mesh to a converged one, since HSE06's electronic permittivity changed by about that share in our tests. Uncorrected, the mean electronic permittivity is 5.15."]}, "run_times": {"this_property": ["HSE06 single point (30 atoms, 9 k-points): 34 s on 16 vCPUs (AMD EPYC).", "HSE06 DFPT permittivity and Born charges with their ground state (30 atoms, 9 k-points): 15 min on 32 vCPUs (AMD EPYC).", "r²SCAN DFPT permittivity and Born charges with their ground state (30 atoms, 9 k-points): 1.9 min on 16 vCPUs (AMD EPYC).", "r²SCAN DFPT permittivity and Born charges with their ground state (30 atoms, 50 k-points, further k-points of its own for the field's response): 99 s on 16 vCPUs (AMD EPYC).", "Together these used 9.0 vCPU-hours."]}}